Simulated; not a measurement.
{"formula": "Sr2AgAl7", "space_group": "P-4m2", "property": "relaxed structure and formation energy", "method": {"name": "r²SCAN", "program": "dft", "known_error": "On alloys and other crystals with few anions or none in our tests, it missed measured formation enthalpies by 0.05 eV per atom and volumes by 1.5% on average. Its competing phases and elements may have used one too. Put on one zero, their energies agreed within 0.13 meV per atom in nine of ten, but about one magnetic run in fifty ended in another state."}, "notes": ["A learned potential took the relaxation's first steps, and DFT finished it. No distortion of lower symmetry was looked for, except any that an order of spins or orbitals brings, so the crystal may be unstable against one.", "The hull is built from a list of measured and predicted phases of these elements, in the same method. Most of those were relaxed by a learned potential and then loosely by DFT, which in a few left the potential's cell as it was.", "In our tests the cohesive energies of 22 transition metals missed by 0.4 eV per atom on average, and a compound carries its elements' errors in proportion.", "The states at the Fermi level are averaged over about 0.1 eV.", "A label such as Al1 counts that element's sites, in the structure's order.", "The formation energy is relative to fcc Sr (ferromagnetic in r²SCAN, unlike the real metal; the moments lower that metal by about 8 meV per Sr atom), fcc Ag and fcc Al."], "values": {"formation_energy_eV_per_atom": -0.272, "energy_above_hull_meV_per_atom": 19, "cohesive_energy_eV_per_atom": 3.43, "band_gap_eV": 0.0, "states_at_fermi_level_per_eV_per_atom": 0.25, "unenhanced_sommerfeld_coefficient_mJ_per_K2_per_mol_of_atoms": 0.59, "density_g_per_cm3": 3.56, "volume_Å3_per_atom": 22.01, "magnetic_order": "none", "dimensions_of_bonding": 3, "is_polar": false, "nearest_neighbours_Å": {"Al–Al": 2.64, "Ag–Al": 2.66, "Sr–Al": 3.37}, "neighbours": {"Sr": "14 Al at 3.37 to 3.62 Å and 2 Ag at 3.59 Å", "Ag": "8 Al (4 at 2.66 and 4 at 3.10 Å) and 4 Sr at 3.59 Å [distorted cuboctahedron]", "Al1": "4 Al at 2.66 Å, 4 Ag at 3.10 Å and 4 Sr at 3.59 Å [distorted cuboctahedron]", "Al2 and Al3": "8 Al (4 at 2.70 and 4 at 3.10 Å) and 4 Sr at 3.62 Å [distorted cuboctahedron]", "Al4": "5 Al (1 at 2.64 and 4 at 2.70 Å) and 4 Sr at 3.37 Å", "Al5": "3 Al (1 at 2.64 and 2 at 2.66 Å), 2 Ag at 2.66 Å and 4 Sr at 3.38 Å"}, "lowest_mixture_of_other_formulas": [{"formula": "SrAl4", "space_group": "I4/mmm", "share_of_atoms": 0.5, "formation_energy_eV_per_atom": -0.26, "structure_is_from": "the Materials Project"}, {"formula": "SrAgAl3", "space_group": "I4mm", "share_of_atoms": 0.5, "formation_energy_eV_per_atom": -0.3, "structure_is_from": "the Materials Project"}], "energy_above_that_mixture_meV_per_atom": 9}, "structure": {"cell": {"a": 4.389, "c": 11.43}, "sites": [["Sr", "2g", 0, 0.5, 0.2485], ["Ag", "1a", 0, 0, 0], ["Al", "1b", 0.5, 0.5, 0], ["Al", "1c", 0.5, 0.5, 0.5], ["Al", "1d", 0, 0, 0.5], ["Al", "2g", 0, 0.5, 0.6373], ["Al", "2g", 0, 0.5, 0.8685]], "relaxed_in": "r²SCAN", "before_relaxation": {"source": "a calculated one from the Alexandria database", "space_group": "P-4m2", "cell": {"a": 4.41, "c": 11.421}, "sites": [["Sr", "2g", 0, 0.5, 0.2506], ["Ag", "1a", 0, 0, 0], ["Al", "1b", 0.5, 0.5, 0], ["Al", "1c", 0.5, 0.5, 0.5], ["Al", "1d", 0, 0, 0.5], ["Al", "2g", 0, 0.5, 0.6372], ["Al", "2g", 0, 0.5, 0.8675]]}}, "notes_on_the_results": {"notes": ["The crystal lies 19 meV per atom above another structure of this formula, one built by analogy with a form of La₂CuAl₇, in space group P4mm. That structure has a formation energy of −0.290 eV per atom and 21.9 Å³ per atom, and is listed with 10 atoms in its primitive cell. On its own mesh of k-points, that structure's gap is zero in r²SCAN.", "The relaxed crystal is itself among the listed phases, one from Alexandria.", "No moments survive from a start with parallel spins.", "Its electrons could fill whole bands, but these overlap the next by at least 1.77 eV."]}, "run_times": {"relaxation_and_ground_state": ["The learned potential PET-MAD, first guess at the structure, which DFT may not use (10 atoms): 12 s on 4 vCPUs (Intel Xeon).", "r²SCAN single point, 4 runs (10 atoms): from 13 s (144 k-points, light settings) to 25 s (144 k-points, spin-polarised, light settings) on 4 vCPUs (AMD EPYC), summing to 70 s.", "r²SCAN relaxation (10 atoms, 196 k-points, 6 steps): 12 s on 16 vCPUs (AMD EPYC).", "r²SCAN single point with band energies (10 atoms, 196 k-points, bands at 121 k-points): 11 s on 16 vCPUs (AMD EPYC).", "Together these used 12 vCPU-minutes."]}}